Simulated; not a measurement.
{"formula": "Ni3Sn4", "space_group": "C2/m", "property": "relaxed structure and ground state", "method": {"name": "vdW-DF3-opt2", "program": "VASP 6.6.1", "in_general": "The crystal is relaxed with density functional theory in VASP, a plane-wave PAW code, using vdW-DF3-opt2, a nonlocal van der Waals functional, with spin. DFT starts from a learned potential's guess (PET-MAD or PET-OMat) where that lies near the starting structure, and from the starting structure too where the guess goes far. A few collinear magnetic orders are tried wherever a moment survives, and the relaxation keeps the starting symmetry unless such an order lowers it. All this is at 0 K, for perfectly ordered crystals, without zero-point energy, spin–orbit coupling or a Hubbard U. VASP gives the energies, forces and stresses, and our own optimiser moves the atoms and the cell, with the stress corrected for the finite cutoff."}, "structure": {"cell": {"a": 12.234, "b": 4.057, "c": 5.237, "beta": 104.89}, "sites": [["Ni", "2a", 0, 0, 0], ["Ni", "4i", 0.2162, 0, 0.3356], ["Sn", "4i", 0.1715, 0, 0.8123], ["Sn", "4i", 0.4276, 0, 0.6869]], "relaxed_in": "vdW-DF3-opt2", "starting_structure": "a measured one from the Crystallography Open Database", "before_relaxation": {"space_group": "C2/m", "cell": {"a": 12.214, "b": 4.06, "c": 5.219, "beta": 105}, "sites": [["Ni", "2a", 0, 0, 0], ["Ni", "4i", 0.2147, 0, 0.3369], ["Sn", "4i", 0.1718, 0, 0.8123], ["Sn", "4i", 0.4286, 0, 0.6864]]}}, "values": {"volume_Å3_per_atom": 17.94, "density_g_per_cm3": 8.6, "formation_energy_eV_per_atom": -0.241, "band_gap_eV": 0.0, "magnetic_order": "none"}, "measured": ["Measured at an unlisted temperature: a = 12.214 Å, b = 4.060 Å, c = 5.219 Å and β = 105.00° (Jeitschko and Jaberg, Acta Crystallographica B 38, 598, 1982; COD 2106093). The relaxed volume is 0.5% larger. In the measured cell, the relaxed fractional coordinates put every atom within 0.03 Å of its measured place."], "notes_on_the_results": {"notes": ["Relaxed Ni₃Sn₄: space group C2/m, 7 atoms in the primitive cell, 17.94 Å³ per atom, 8.60 g/cm³", "Neighbours: Ni1 has 6 Sn (2 at 2.54 and 4 at 2.62 Å) and 2 Ni at 2.77 Å. Ni2 has 3 Ni (2 at 2.65 and 1 at 2.77 Å) and 7 Sn at 2.65 to 2.76 Å. Sn1 has 5 Ni at 2.54 to 2.69 Å and 5 Sn (2 at 3.12, 2 at 3.28 and 1 at 3.36 Å). Sn2 has 5 Ni (2 at 2.62, 2 at 2.67 and 1 at 2.76 Å) and 5 Sn at 2.96 to 3.36 Å.", "Formation energy: −0.241 eV per atom, from ferromagnetic fcc Ni (space group Fm-3m) and white Sn (space group I4_1/amd; vdW-DF3-opt2 puts this form 13 meV per atom lower than grey Sn).", "Magnetism: no moments. No lower state came from starting with parallel spins.", "Band gap (vdW-DF3-opt2): none, so it is a metal. The density of states at the Fermi level, averaged over about 0.1 eV, is 0.42 per eV per atom."]}, "run_times": {"this_calculation": ["VASP, vdW-DF3-opt2 single point, 5 runs (7 atoms): from 60 s (48 k-points, spin-polarised, light settings) to 3.0 min (392 k-points) on 16 vCPUs, summing to 10 min.", "The learned potential PET-OMat, finite-difference Hessian to precondition DFT's relaxation, 2 runs (7 atoms): 6 to 7 s each on 4 vCPUs (AMD EPYC).", "VASP, vdW-DF3-opt2 relaxation, 2 runs (7 atoms, 3 steps): 3.9 min (160 k-points) and 6.8 min (392 k-points) on 16 vCPUs (AMD EPYC).", "VASP, vdW-DF3-opt2 single point with band energies (7 atoms, 392 k-points, bands at 282 k-points): 4.7 min on 16 vCPUs (AMD EPYC).", "Together these used 6.9 vCPU-hours."]}}